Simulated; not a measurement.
{"formula": "Ag4AuZn5", "space_group": "P4/mmm", "property": "orbital make-up of the electronic states", "method": {"name": "r²SCAN, with Löwdin's projections of the states", "program": "our DFT code", "known_error": "In our tests on 61 crystals, our DFT code and VASP agreed within 0.05 eV on a centre and 1 point on a share nine times in ten, but another choice of orbitals often changes a share by 10 to 60% of itself, and typically moves a centre by 0.1 eV, or by 0.3 for an early metal's d and 0.7 for a metal's p."}, "notes": ["Our DFT code projects the states on free atoms' orbitals, made orthogonal by Löwdin's method, and our own script averages over energy, so counts and shares are approximate.", "A shell's centre is the mean energy of the middle 80% of its filled states, over all its element's atoms, and its marks are the means around their 10% and 90% points. Its count includes its share of the bonds, so a formally empty shell has one too.", "In our tests against measurement (in arXiv:1505.05245 and arXiv:2007.11150), r²SCAN put the d states of Zn and Cd 1.6 to 3.2 eV too high.", "Energies are from the Fermi level, and states are counted down to −12 eV, or −17 for Zn 3d. A shell may have gaps between its marks, so its centre is a mean and needn't be a level. Weight in a distant band can pull a mark far out, and the centre too.", "Densities of states are of both spins, and are converged to about 5%, except beside narrow peaks and in dips. Those at the Fermi level are averaged over about 0.1 eV, so beside a steep edge they take in its tail.", "These states are calculated without spin–orbit coupling, which would split Au 5d."], "caution": "Some of these results are doubtful; see the notes after them.", "structure": {"cell": {"a": 3.172, "c": 15.42}, "sites": [["Ag", "2g", 0, 0, 0.2008], ["Ag", "2g", 0, 0, 0.4001], ["Au", "1a", 0, 0, 0], ["Zn", "1d", 0.5, 0.5, 0.5], ["Zn", "2h", 0.5, 0.5, 0.0987], ["Zn", "2h", 0.5, 0.5, 0.3006]], "relaxed_in": "r²SCAN", "starting_structure": "a calculated one from the Alexandria database"}, "values": {"filled_shells": {"Ag 4d": {"electrons_per_atom": 9.9, "centre_eV": -5.42, "lower_mark_eV": -7.0, "upper_mark_eV": -4.4}, "Au 5d": {"electrons_per_atom": 9.8, "centre_eV": -5.18, "lower_mark_eV": -7.3, "upper_mark_eV": -3.8}, "Zn 3d": {"electrons_per_atom": 10.0, "centre_eV": -7.87, "lower_mark_eV": -8.2, "upper_mark_eV": -6.9}}, "states_at_the_fermi_level_per_eV_per_atom": 0.22, "mean_states_per_eV_per_atom_in_ranges_from_the_fermi_level": {"−1.5 to 0 eV": 0.27, "−0.3 to 0 eV": 0.25, "0 to 0.3 eV": 0.23, "0 to 1.5 eV": 0.2}, "shares_at_the_fermi_level_percent": {"Ag 4d": 6, "Au 5d": 2, "Zn 3d": 1, "the rest": 91}, "states_at_the_fermi_level_per_eV_per_atom_of_its_element": {"Ag 4d": 0.033, "Au 5d": 0.052, "Zn 3d": 0.004}}, "ground_state": {"method": "r²SCAN", "program": "our DFT code", "energy_above_hull_meV_per_atom": 24, "magnetic_order": "none"}, "notes_on_the_results": {"notes": ["Within 1.5 eV of the Fermi level the density of states, per eV and atom and averaged over about 0.1 eV, is highest (0.29) at −1.40 eV. Within 1.5 eV of the Fermi level it is lowest (0.17) at +1.35 eV.", "The rest of the states lies in shells that aren't named, such as most elements' outer s, or in no orbital, as between the atoms. At the Fermi level it is so large that the named shells are a poor description. Most metals' empty p shells aren't projected on, so their neighbours' counts and shares take in part of that weight."]}, "run_times": {"this_property": ["Our DFT code, r²SCAN single point with density of states (10 atoms, 363 k-points, 2,205-point k-mesh for the density of states): 19 s on 16 vCPUs (AMD EPYC)."]}}